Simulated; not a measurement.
{"formula": "Ti2RhIr", "space_group": "Fm-3m", "property": "relaxed structure and formation energy", "method": {"name": "r²SCAN", "program": "dft", "known_error": "On alloys and other crystals with few anions or none in our tests, it missed measured formation enthalpies by 0.05 eV per atom and volumes by 1.5% on average. Its competing phases and elements may have used any of our builds. Put on one zero, their energies agreed within 0.13 meV per atom in nine of ten, but about one magnetic run in fifty ended in another state."}, "notes": ["A learned potential took the relaxation's first steps, and DFT finished it. No distortion of lower symmetry was looked for, except any that an order of spins or orbitals brings, so the crystal may be unstable against one.", "The values with spin–orbit coupling rest on a further run, with no atom moved and the spins started along c. All the others leave it out.", "The hull is built from a list of measured and predicted phases of these elements, in the same method. Most of those were relaxed by a learned potential and then loosely by DFT, which in a few left the potential's cell as it was.", "In our tests the cohesive energies of 22 transition metals missed by 0.4 eV per atom on average, and a compound carries its elements' errors in proportion.", "The states at the Fermi level are averaged over about 0.1 eV.", "The formation energy is relative to ω-Ti (lower in r²SCAN than its usual form), fcc Rh and fcc Ir.", "The relaxed crystal is itself among the listed phases, one from the Materials Project.", "The magnetic orders were compared without spin–orbit coupling, which is strong on Rh, and can change which is lowest."], "caution": "Some of these results are doubtful; see the notes after them.", "values": {"formation_energy_eV_per_atom": -0.843, "energy_above_hull_meV_per_atom": 52, "cohesive_energy_eV_per_atom": 6.33, "band_gap_eV": 0.0, "states_at_fermi_level_per_eV_per_atom": 0.9, "unenhanced_sommerfeld_coefficient_mJ_per_K2_per_mol_of_atoms": 2.12, "density_g_per_cm3": 10.92, "volume_Å3_per_atom": 14.86, "magnetic_order": "antiferromagnetic", "kind_of_order_is_decided_in_this_method": false, "net_moment_μB_per_formula_unit": 0.0, "formation_energy_with_spin_orbit_eV_per_atom": -0.842, "band_gap_with_spin_orbit_eV": 0.0, "states_at_fermi_level_with_spin_orbit_per_eV_per_atom": 0.87, "dimensions_of_bonding": 3, "is_polar": false, "nearest_neighbours_Å": {"Ti–Ir": 2.68, "Ti–Rh": 2.68}, "neighbours": {"Ti": "4 Rh at 2.68 Å, 4 Ir at 2.68 Å and 6 Ti at 3.10 Å", "Rh": "8 Ti at 2.68 Å and 6 Ir at 3.10 Å", "Ir": "8 Ti at 2.68 Å and 6 Rh at 3.10 Å"}, "lowest_mixture_of_other_formulas": [{"formula": "TiIr", "space_group": "Cmmm", "share_of_atoms": 0.5, "formation_energy_eV_per_atom": -0.957, "structure_is_from": "OQMD"}, {"formula": "TiRh", "space_group": "Cmcm", "share_of_atoms": 0.5, "formation_energy_eV_per_atom": -0.814, "structure_is_by_analogy": true}], "energy_above_that_mixture_meV_per_atom": 43}, "structure": {"cell": {"a": 6.194}, "sites": [["Ti", "8c", 0.25, 0.25, 0.25], ["Rh", "4a", 0, 0, 0], ["Ir", "4b", 0.5, 0.5, 0.5]], "relaxed_in": "r²SCAN", "before_relaxation": {"source": "a calculated one from the Materials Project", "space_group": "Fm-3m", "cell": {"a": 6.198}, "sites": [["Ti", "8c", 0.25, 0.25, 0.25], ["Rh", "4a", 0, 0, 0], ["Ir", "4b", 0.5, 0.5, 0.5]]}}, "notes_on_the_results": {"notes": ["The crystal lies 52 meV per atom above another structure of this formula, one built by analogy with a form of Hf₂RhIr, in space group Cmcm. That structure has a formation energy of −0.895 eV per atom and 15.3 Å³ per atom, and is listed with 8 atoms in its primitive cell. On its own mesh of k-points, that structure's gap is zero in r²SCAN.", "The magnetic order is undecided, since the lowest states are too close to rank with confidence. DFT often gives a metal weak moments that the real one lacks, so this one's may not be real."]}, "run_times": {"relaxation_and_ground_state": ["The learned potential PET-MAD, first guess at the structure, which DFT may not use (4 atoms): 13 s on 4 vCPUs (Intel Xeon).", "r²SCAN single point, 11 runs: from 4 s (4 atoms, 8×8×8 k-mesh, light settings) to 24 s (8 atoms, 256 k-points, spin-polarised, light settings) on 4 vCPUs (Intel Xeon), summing to 1.8 min.", "r²SCAN single point (8 atoms, 2,048 k-points, spin-polarised): 23 s on 16 vCPUs (Intel Xeon).", "r²SCAN relaxation, 4 runs (4 atoms): from 7 s (9×9×9 k-mesh, 4 steps) to 13 s (16×16×16 k-mesh, 4 steps) on 4 vCPUs (Intel Xeon), summing to 38 s.", "r²SCAN relaxation, 3 runs (spin-polarised, 4 steps): from 8 s (4 atoms, 16×16×16 k-mesh) to 46 s (8 atoms, 2,048 k-points) on 16 vCPUs, summing to 64 s.", "r²SCAN single point with band energies (8 atoms, 2,048 k-points, bands at 180 k-points, spin-polarised): 25 s on 16 vCPUs (Intel Xeon).", "r²SCAN single point with density of states (8 atoms, 196 k-points, 1,568-point k-mesh for the density of states, spin-polarised): 11 s on 16 vCPUs (Intel Xeon).", "r²SCAN+SOC single point with density of states (8 atoms, 196 k-points, 1,568-point k-mesh for the density of states): 89 s on 16 vCPUs (Intel Xeon).", "Together these used 67 vCPU-minutes."]}}